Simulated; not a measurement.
{"material": "amorphous SiO₂/largely crystalline HfO₂ with an oxide layer of 50% Cs and 50% Nb", "family": "dipole layers between amorphous silica and largely crystalline hafnia", "design": {"dopant": "Cs", "codopant": "Nb", "share": 50}, "added_cations_1e14_per_cm2": {"Cs": 3.63, "Nb": 3.63}, "method": "Learned potentials made this structure. NEP89 quenched the two films, and PET-MAD relaxed them, and then, with every mass set to 25 u, melted the middle of the stack at 5000 K, held it at 3200 K for 4.5 ps, cooled it to 1400 K in 9 ps and then to 100 K, and relaxed it. r²SCAN at 500 eV (PAW, Γ point, dipole correction) then relaxed it for up to 12 steps, towards 0.12 eV/Å. Atoms tagged 0 stayed where the potentials put them, and those tagged 2 moved as one body. The undoped stacks' and crystalline oxides' values were calculated beforehand in the DFT code, with the same PAW files. A threshold shift is the vacuum step of a blank, which is the same stack with a layer of HfO₂, less this stack's.", "check_against_measurements": "This method missed its check: for six elements, differences between mean shifts were 0.32 V off, where 0.25 was allowed and predicting no change gives 0.44. That supports a large change's direction, and not its size. The other quantities are unchecked. No measured shift was compared for Cs. No measured shift was compared for Nb.", "limits": "There is no silicon channel, gate metal or fixed charge, and the layer was put at the interface by hand. The potentials have no explicit long-range electrostatics. PET-MAD's energies favour large dipoles more than r²SCAN's do, so it probably exaggerates differences between layers. The slab's free faces can set its gap. The melt's height is fixed by an assumed volume for each oxide, which the added thickness mostly repeats.", "note": "This is one small glass. Its step scatters from glass to glass by 0.6 to 1.2 V, depending on the layer, so only the mean of many is a prediction. A state's shares are as the DFT code divides it among the atoms, and another division would give other shares.", "zero_of_the_shifts": "The blank only adds HfO₂ to HfO₂, which should shift nothing, yet its vacuum step lies 0.26 ± 0.05 V from that of the stack with no layer, for an unknown cause. So the zero of these shifts is unsure by about that much, and those from the blank were mostly more negative than the measured ones.", "threshold_shift_of_all_cells_V": {"mean": -1.12, "standard_error": 0.103, "cells": 126, "mean_from_the_stack_with_no_layer": -0.86}, "r2SCAN": {"vacuum_step_hafnia_less_silica_eV": -0.727, "slab_gap_eV": 2.959, "highest_filled_state_shares": {"Si": 0.05, "O": 0.93, "Hf": 0.0, "Cs": 0.02, "Nb": 0.0}, "lowest_empty_state_shares": {"Si": 0.0, "O": 0.33, "Hf": 0.07, "Cs": 0.0, "Nb": 0.6}, "threshold_shift_V": -1.365, "largest_force_left_eV_per_angstrom": 0.117, "dopants": {"Cs": {"effective_coordination_number": 6.52, "oxygen_bond_angstrom": 3.107, "share_of_its_oxygens_on_Si": 0.58, "share_of_its_oxygens_on_Hf": 0.38}, "Nb": {"effective_coordination_number": 4.66, "oxygen_bond_angstrom": 1.904, "share_of_its_oxygens_on_Si": 0.18, "share_of_its_oxygens_on_Hf": 0.65}}, "Si_O_Si_bridges": 45, "oxygens_on_one_Si": 6, "O_O_bonds": 0}, "structure_from_the_learned_potentials": {"cell_angstrom": [10.5, 10.5, 30.0], "elements": "Si O Si Si Si O O O O Si O O Si O O O O O Si O O Si O O Si Si O Si O Si O O O O Si O O Si O Si O O O Si Si O Si Si Si O Si O O O Si O O O O O O O O Si O O O O O Si O O O Hf Hf Hf Hf Hf Hf O Hf O Hf O O O O O Hf Hf O O O O Hf O O O Hf O O O O O Hf O O O O Hf Hf Hf Hf O O O O O O O O Hf O Hf O O O Hf O O O O Hf O O O O Hf O Hf O O Hf O O Cs O O O Nb O O O O Cs Cs O Nb O Nb O O Cs Nb", "tags": "11110110001110111110001100100110001001000111100100111100011001000011011112122121111121212221122221111212121121221211221111211221112211222222122211111111111111111111", "positions_angstrom": [[9.011, 8.621, 11.865], [9.513, 10.131, 12.144], [6.25, 7.741, 13.141], [2.5, 7.618, 9.52], [8.864, 7.868, 6.377], [10.102, 2.189, 12.005], [1.708, 7.03, 10.782], [5.533, 2.681, 6.714], [7.373, 4.471, 6.074], [2.384, 2.802, 8.93], [1.904, 8.654, 13.073], [9.268, 4.007, 10.291], [5.31, 5.003, 11.93], [10.433, 10.126, 8.605], [5.299, 10.376, 10.502], [9.102, 1.448, 9.792], [8.6, 8.453, 10.307], [3.331, 1.712, 9.701], [7.621, 7.577, 9.367], [9.747, 3.645, 5.426], [7.304, 3.575, 8.519], [9.928, 2.061, 5.806], [6.171, 6.217, 12.597], [10.141, 7.547, 12.254], [4.35, 5.27, 8.834], [6.373, 3.944, 7.225], [3.423, 8.838, 10.103], [0.784, 9.171, 7.593], [3.167, 4.187, 8.715], [2.778, 5.23, 13.874], [2.214, 3.964, 14.69], [6.188, 0.344, 5.696], [8.029, 0.079, 7.541], [1.421, 7.861, 8.279], [10.054, 2.605, 10.439], [2.064, 2.247, 7.467], [4.922, 0.519, 8.048], [6.092, 2.185, 11.896], [10.311, 8.581, 6.456], [8.949, 4.845, 6.207], [3.718, 6.763, 8.914], [1.531, 5.984, 13.148], [7.719, 8.325, 12.778], [8.449, 4.62, 9.049], [4.851, 1.109, 9.581], [1.906, 10.106, 6.91], [2.13, 1.106, 6.333], [9.024, 1.094, 12.633], [5.07, 1.144, 6.548], [5.334, 5.141, 7.566], [4.978, 8.823, 10.628], [5.12, 8.47, 12.214], [5.818, 2.217, 10.234], [7.8, 5.98, 9.626], [7.746, 10.481, 5.935], [3.649, 1.097, 5.75], [9.071, 6.394, 5.702], [5.029, 5.123, 10.323], [6.347, 3.792, 12.155], [9.815, 1.931, 7.435], [0.899, 1.515, 5.335], [4.964, 1.623, 12.808], [9.45, 4.824, 7.764], [9.256, 0.728, 8.374], [8.181, 7.773, 7.862], [7.981, 8.925, 5.496], [3.91, 4.866, 12.747], [7.559, 1.489, 12.168], [8.751, 1.072, 5.218], [1.305, 7.418, 12.354], [6.086, 7.993, 9.726], [1.034, 2.826, 9.834], [1.802, 3.647, 20.879], [7.046, 9.056, 24.353], [1.699, 7.565, 19.395], [8.796, 6.472, 23.254], [5.294, 1.221, 23.251], [3.547, 4.774, 20.649], [5.294, 6.47, 23.255], [0.079, 8.802, 19.005], [7.132, 4.814, 20.617], [6.902, 0.89, 19.204], [8.591, 2.06, 19.319], [1.835, 6.218, 21.004], [1.793, 10.351, 24.722], [1.845, 0.932, 21.08], [0.049, 5.064, 22.774], [3.601, 8.577, 19.221], [0.045, 9.059, 24.353], [1.794, 6.471, 23.258], [0.041, 10.313, 22.769], [0.709, 3.824, 18.609], [3.725, 6.143, 19.074], [3.543, 10.308, 22.767], [0.045, 3.807, 24.355], [7.046, 2.334, 22.963], [1.792, 2.657, 24.779], [5.312, 8.845, 20.964], [0.151, 4.833, 20.513], [1.891, 1.933, 17.188], [8.803, 6.183, 21.059], [8.796, 7.908, 24.78], [8.775, 1.727, 17.345], [5.294, 10.349, 24.724], [7.007, 10.024, 20.657], [0.046, 7.589, 22.963], [3.125, 4.663, 17.016], [3.649, 0.893, 19.181], [8.793, 10.35, 24.728], [3.509, 10.064, 20.676], [8.796, 1.221, 23.253], [3.545, 9.057, 24.352], [0.03, 10.139, 20.616], [1.794, 7.911, 24.782], [5.191, 7.354, 17.342], [8.964, 3.683, 20.53], [7.047, 10.307, 22.768], [3.544, 7.583, 22.966], [5.283, 0.908, 21.181], [8.727, 8.918, 20.685], [1.742, 8.958, 20.883], [5.286, 2.238, 19.641], [0.044, 2.341, 22.96], [1.9, 2.18, 19.314], [6.984, 6.266, 19.228], [7.046, 7.584, 22.964], [8.792, 5.099, 24.725], [8.804, 7.478, 19.25], [8.696, 0.914, 21.09], [7.256, 3.28, 15.286], [5.295, 2.657, 24.778], [3.541, 5.056, 22.772], [1.381, 3.668, 16.622], [6.93, 3.392, 19.098], [7.042, 5.058, 22.77], [3.544, 2.334, 22.964], [5.293, 5.098, 24.727], [3.543, 3.805, 24.355], [8.796, 2.658, 24.781], [1.792, 1.223, 23.25], [5.332, 3.708, 21.043], [5.295, 7.908, 24.778], [7.045, 3.805, 24.353], [1.794, 5.1, 24.734], [5.261, 6.243, 21.085], [8.952, 5.059, 13.204], [10.08, 3.715, 15.694], [0.022, 1.177, 19.31], [9.216, 1.162, 14.241], [6.777, 8.379, 16.609], [2.014, 7.34, 17.294], [6.239, 7.832, 14.766], [10.487, 6.308, 19.123], [6.751, 10.094, 16.389], [4.712, 1.905, 15.632], [0.523, 9.493, 15.872], [8.465, 7.786, 17.149], [5.262, 7.487, 19.548], [3.477, 6.3, 14.957], [8.736, 2.423, 15.652], [6.738, 8.699, 18.911], [3.664, 3.372, 19.171], [2.367, 0.819, 12.479], [3.521, 6.412, 16.858]]}, "structure_after_r2SCAN": {"cell_angstrom": [10.5, 10.5, 30.0], "elements": "Si O Si Si Si O O O O Si O O Si O O O O O Si O O Si O O Si Si O Si O Si O O O O Si O O Si O Si O O O Si Si O Si Si Si O Si O O O Si O O O O O O O O Si O O O O O Si O O O Hf Hf Hf Hf Hf Hf O Hf O Hf O O O O O Hf Hf O O O O Hf O O O Hf O O O O O Hf O O O O Hf Hf Hf Hf O O O O O O O O Hf O Hf O O O Hf O O O O Hf O O O O Hf O Hf O O Hf O O Cs O O O Nb O O O O Cs Cs O Nb O Nb O O Cs Nb", "tags": "11110110001110111110001100100110001001000111100100111100011001000011011112122121111121212221122221111212121121221211221111211221112211222222122211111111111111111111", "positions_angstrom": [[8.973, 8.543, 11.833], [9.49, 10.047, 12.119], [6.185, 7.642, 13.07], [2.488, 7.601, 9.508], [8.864, 7.868, 6.377], [10.089, 2.138, 11.982], [1.696, 6.963, 10.735], [5.533, 2.681, 6.714], [7.373, 4.471, 6.074], [2.384, 2.802, 8.93], [1.879, 8.459, 13.088], [9.266, 4.006, 10.294], [5.264, 4.886, 11.862], [10.433, 10.126, 8.605], [5.295, 10.345, 10.468], [9.09, 1.452, 9.784], [8.556, 8.458, 10.278], [3.322, 1.706, 9.702], [7.597, 7.563, 9.346], [9.747, 3.645, 5.426], [7.304, 3.575, 8.519], [9.928, 2.061, 5.806], [6.056, 6.127, 12.532], [10.1, 7.456, 12.175], [4.35, 5.27, 8.834], [6.373, 3.944, 7.225], [3.389, 8.832, 10.092], [0.784, 9.171, 7.593], [3.167, 4.187, 8.715], [2.677, 4.988, 13.671], [2.108, 3.7, 14.442], [6.188, 0.344, 5.696], [8.029, 0.079, 7.541], [1.421, 7.861, 8.279], [10.05, 2.603, 10.431], [2.064, 2.247, 7.467], [4.922, 0.519, 8.048], [6.08, 2.109, 11.856], [10.311, 8.581, 6.456], [8.949, 4.845, 6.207], [3.718, 6.763, 8.914], [1.421, 5.782, 12.998], [7.682, 8.19, 12.732], [8.449, 4.617, 9.048], [4.834, 1.091, 9.575], [1.906, 10.106, 6.91], [2.13, 1.106, 6.333], [9.009, 1.023, 12.569], [5.07, 1.144, 6.548], [5.334, 5.141, 7.566], [4.956, 8.8, 10.581], [5.093, 8.432, 12.157], [5.828, 2.182, 10.197], [7.796, 5.975, 9.623], [7.746, 10.481, 5.935], [3.649, 1.097, 5.75], [9.071, 6.394, 5.702], [5.09, 5.071, 10.259], [6.324, 3.708, 12.142], [9.815, 1.931, 7.435], [0.899, 1.515, 5.335], [4.935, 1.52, 12.726], [9.45, 4.824, 7.764], [9.256, 0.728, 8.374], [8.181, 7.773, 7.862], [7.981, 8.925, 5.496], [3.801, 4.668, 12.523], [7.539, 1.398, 12.106], [8.751, 1.072, 5.218], [1.253, 7.272, 12.306], [6.055, 7.969, 9.672], [1.028, 2.829, 9.828], [1.746, 3.282, 20.626], [6.993, 8.682, 24.083], [1.653, 7.228, 19.151], [8.743, 6.098, 22.984], [5.24, 0.847, 22.982], [3.482, 4.42, 20.383], [5.24, 6.096, 22.985], [0.03, 8.466, 18.756], [7.07, 4.485, 20.349], [6.861, 0.573, 18.962], [8.546, 1.736, 19.104], [1.784, 5.855, 20.741], [1.739, 9.977, 24.452], [1.791, 0.577, 20.803], [-0.004, 4.69, 22.505], [3.543, 8.259, 18.976], [-0.008, 8.685, 24.084], [1.74, 6.097, 22.988], [-0.012, 9.939, 22.5], [0.656, 3.508, 18.377], [3.648, 5.83, 18.83], [3.489, 9.934, 22.498], [-0.008, 3.433, 24.086], [6.992, 1.96, 22.694], [1.739, 2.283, 24.509], [5.26, 8.481, 20.719], [0.106, 4.486, 20.253], [1.808, 1.641, 16.9], [8.749, 5.835, 20.788], [8.742, 7.534, 24.511], [8.724, 1.484, 17.134], [5.24, 9.975, 24.454], [6.947, 9.686, 20.394], [-0.008, 7.215, 22.694], [3.04, 4.394, 16.784], [3.586, 0.557, 18.906], [8.739, 9.976, 24.458], [3.452, 9.725, 20.408], [8.742, 0.847, 22.983], [3.492, 8.683, 24.082], [-0.025, 9.789, 20.354], [1.741, 7.537, 24.512], [5.123, 7.066, 17.141], [8.912, 3.35, 20.289], [6.993, 9.933, 22.498], [3.49, 7.209, 22.696], [5.218, 0.549, 20.903], [8.661, 8.575, 20.412], [1.687, 8.604, 20.638], [5.23, 1.909, 19.383], [-0.009, 1.967, 22.691], [1.842, 1.834, 19.047], [6.925, 5.959, 18.972], [6.992, 7.21, 22.695], [8.738, 4.725, 24.455], [8.778, 7.134, 18.999], [8.652, 0.556, 20.835], [7.12, 3.136, 15.184], [5.241, 2.283, 24.508], [3.487, 4.682, 22.502], [1.325, 3.404, 16.397], [6.876, 3.074, 18.851], [6.989, 4.684, 22.5], [3.49, 1.96, 22.694], [5.239, 4.724, 24.458], [3.49, 3.431, 24.085], [8.743, 2.284, 24.511], [1.738, 0.849, 22.98], [5.268, 3.353, 20.785], [5.242, 7.534, 24.508], [6.991, 3.431, 24.083], [1.741, 4.726, 24.465], [5.207, 5.874, 20.814], [8.824, 5.069, 13.254], [9.962, 3.666, 15.6], [-0.03, 0.835, 19.05], [9.19, 1.091, 14.169], [6.739, 8.164, 16.494], [1.958, 7.071, 17.043], [6.119, 7.671, 14.674], [10.447, 5.972, 18.863], [6.799, 9.874, 16.227], [4.678, 1.557, 15.526], [0.328, 9.324, 15.778], [8.426, 7.491, 16.925], [5.193, 7.14, 19.3], [3.418, 6.032, 14.728], [8.646, 2.351, 15.53], [6.651, 8.407, 18.655], [3.606, 3.042, 18.899], [2.318, 0.65, 12.482], [3.464, 6.146, 16.617]]}, "run_times": ["melt and quench of 2 cells with the learned potential PET-MAD, 64 runs (164 atoms): 2,175 to 7,073 s each on 4 vCPUs (AMD EPYC, Intel Xeon).", "r²SCAN relaxation, 127 runs (164 atoms): 113 to 1,420 s each on 16 vCPUs (AMD EPYC, Intel Xeon).", "HSE06 single point, 4 runs (164 atoms): 481 to 994 s each on 16 vCPUs (AMD EPYC, Intel Xeon)."]}